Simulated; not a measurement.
{"formula": "K3TiO3(NH2)", "space_group": "P-1", "property": "electric field gradients and quadrupole couplings", "method": {"name": "r²SCAN", "program": "dft", "known_error": "In our tests on 74 crystals, 83 quadrupole couplings of various elements lay typically 10% from the measured ones, and within 25% four times in five, though small ones can be far off."}, "notes": ["The gradients are for atoms at rest. Vzz is the tensor's principal value of largest size. A coupling is the size of eQVzz/h, for the isotope's tabulated quadrupole moment Q (Stone, IAEA, INDC(NDS)-0833, 2021). A site's number counts its element's sites in the structure's order.", "Our tests had no ²H, and no ¹⁴N in a molecule. Where water or a CH₃, NH₃ or NH₄ group turns, a measured coupling is an average, and can be far smaller.", "The remaining notes are on the crystal's structure and ground state.", "The gap in r²SCAN is typically 20 to 30% too narrow, by our tests."], "caution": "Some of these results are doubtful; see the notes after them.", "structure": {"cell": {"a": 6.425, "b": 6.716, "c": 7.325, "alpha": 95.81, "beta": 101.74, "gamma": 91.95}, "sites": [["K", "2i", 0.165, 0.1936, 0.4871], ["K", "2i", 0.225, 0.5214, 0.8697], ["K", "2i", 0.2613, 0.0878, 0.0303], ["Ti", "2i", 0.2833, 0.6998, 0.306], ["O", "2i", 0.0641, 0.8536, 0.244], ["O", "2i", 0.2004, 0.4414, 0.2345], ["O", "2i", 0.5083, 0.2298, 0.8099], ["N", "2i", 0.3694, 0.75, 0.5928], ["H", "2i", 0.4033, 0.8955, 0.6504], ["H", "2i", 0.4962, 0.673, 0.6523]], "relaxed_in": "r²SCAN", "starting_structure": "a calculated one from the Open Quantum Materials Database"}, "values": {"sites": {"K1": {"Vzz_1e21_V_per_m2": -2.67, "asymmetry": 0.6, "isotope": "39K", "quadrupole_coupling_size_MHz": 3.89, "highest_NQR_line_MHz": 2.06}, "K2": {"Vzz_1e21_V_per_m2": 1.81, "asymmetry": 0.77, "isotope": "39K", "quadrupole_coupling_size_MHz": 2.64, "highest_NQR_line_MHz": 1.45}, "K3": {"Vzz_1e21_V_per_m2": -2.43, "asymmetry": 0.83, "isotope": "39K", "quadrupole_coupling_size_MHz": 3.54, "highest_NQR_line_MHz": 1.96}, "Ti": {"Vzz_1e21_V_per_m2": 2.9, "asymmetry": 0.29, "isotope": "49Ti", "quadrupole_coupling_size_MHz": 17.3, "highest_NQR_line_MHz": 3.68}, "O1": {"Vzz_1e21_V_per_m2": 2.1, "asymmetry": 0.3, "isotope": "17O", "quadrupole_coupling_size_MHz": 1.3, "highest_NQR_line_MHz": 0.383}, "O2": {"Vzz_1e21_V_per_m2": 1.42, "asymmetry": 0.48, "isotope": "17O", "quadrupole_coupling_size_MHz": 0.878, "highest_NQR_line_MHz": 0.253}, "O3": {"Vzz_1e21_V_per_m2": 1.9, "asymmetry": 0.46, "isotope": "17O", "quadrupole_coupling_size_MHz": 1.17, "highest_NQR_line_MHz": 0.339}, "N": {"Vzz_1e21_V_per_m2": -5.96, "asymmetry": 0.91, "Vzz_axis": "at 86° to the line to its nearest atom, an H", "isotope": "14N", "quadrupole_coupling_size_MHz": 2.95, "highest_NQR_line_MHz": 2.88}, "H1": {"Vzz_1e21_V_per_m2": 3.56, "asymmetry": 0.14, "isotope": "2H", "quadrupole_coupling_size_MHz": 0.246, "highest_NQR_line_MHz": 0.193}, "H2": {"Vzz_1e21_V_per_m2": 3.33, "asymmetry": 0.11, "isotope": "2H", "quadrupole_coupling_size_MHz": 0.23, "highest_NQR_line_MHz": 0.179}}}, "ground_state": {"method": "r²SCAN", "program": "dft", "energy_above_hull_meV_per_atom": 20, "magnetic_order": "none"}, "notes_on_the_results": {"notes": ["By Löwdin's projections, N's p orbital along the axis of Vzz holds 1.76 electrons, and the two across it 1.39 each on average. These counts move charge from anions to cations, so they compare only between sites with like neighbours, and to about 0.03 electron. In our tests such counts followed large changes of a gradient, but not always those of about 10%.", "Where the asymmetry is near 1, Vzz's sign and axis say little."]}, "run_times": {"this_property": ["r²SCAN single point with electric field gradients (20 atoms, 144 k-points): 19 s on 16 vCPUs (Intel Xeon).", "r²SCAN single point (20 atoms, 144 k-points): 23 s on 16 vCPUs (Intel Xeon).", "Together these used 11 vCPU-minutes."]}}